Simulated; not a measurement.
{"formula": "CoCr2GeO6", "space_group": "R3", "property": "effective masses", "method": {"name": "r²SCAN+U without spin–orbit coupling or phonons, as the bare bands' conductivity masses, averaged over each edge's carriers at 300 K", "program": "The DFT code and BoltzTraP2 26.3.1"}, "notes": ["A carrier's mass is the harmonic mean over directions.", "The distance to the next band is the least at one k-point, among the states within 0.1 eV of the edge.", "A density-of-states mass is that of one band with both spins which would hold as many carriers.", "The moments are held in their order, which a real crystal may have lost at 300 K. Another order, even of nearly the same energy, can halve or double a heavy mass.", "These masses can depend strongly on the U, and with the same U two codes differed by a quarter in one of our tests. Real carriers in such a crystal may hop as small polarons, which are left out.", "Coordinates of k are in the reciprocal axes of the conventional cell.", "The remaining notes are on the crystal's structure and ground state.", "In our tests on oxides, the gap in r²SCAN with a U missed measured ones by 0.5 eV on average, and was about as often too wide as too narrow.", "r²SCAN+U can choose the wrong magnetic order, or give one to a crystal that really has none."], "caution": "Some of these results are doubtful; see the notes after them.", "values": {"electron_mass_mₑ": 2.2, "electron_masses_by_direction_mₑ": {"in the ab plane": 1.9, "along c": 3.0}, "electron_density_of_states_mass_mₑ": 3.3, "effective_density_of_conduction_states_at_300_K_per_cm3": 1.5e+20, "conduction_bottom_at": "zone-boundary point k = (0, 0.5, 1)", "distance_to_the_next_conduction_band_of_its_spin_eV": 0.34, "distance_to_the_conduction_bottom_of_the_other_spin_eV": 0.79, "hole_mass_mₑ": 11, "hole_masses_by_direction_mₑ": {"in the ab plane": 11, "along c": 10}, "hole_density_of_states_mass_mₑ": 16, "effective_density_of_valence_states_at_300_K_per_cm3": 1.6e+21, "valence_top_at": "near k = (0.52, −0.21, 1.16)", "distance_to_the_next_valence_band_of_its_spin_eV": 0.0, "distance_to_the_valence_top_of_the_other_spin_eV": 0.48}, "structure": {"cell": {"a": 5.001, "c": 13.558}, "sites": [["Co", "3a", 0, 0, 0], ["Cr", "3a", 0, 0, 0.2075], ["Cr", "3a", 0, 0, 0.7106], ["Ge", "3a", 0, 0, 0.5111], ["O", "9b", 0.0087, 0.354, 0.7823], ["O", "9b", 0.0503, 0.682, 0.2751]], "relaxed_in": "r²SCAN+U (U = 2.3 eV on Co and 1 eV on Cr)", "starting_structure": "a calculated one from the Alexandria database"}, "ground_state": {"method": "r²SCAN+U", "program": "dft", "energy_above_hull_meV_per_atom": 51, "magnetic_order": "ferrimagnetic"}, "notes_on_the_results": {"notes": ["HSE06 puts the valence top at zone-boundary point k = (0, 0.5, 1), so the holes' masses may differ from these."], "on_the_method": {"known_error": "We have no test on magnets or on bands as narrow as its holes', whose masses depend strongly on the functional and the U, and whose real carriers often hop as small polarons."}}, "run_times": {"this_property": ["r²SCAN+U single point with band energies, 5 runs (10 atoms, 432 k-points, spin-polarised): from 13 s (bands at 90 k-points) to 31 s (bands at 320 k-points) on 16 vCPUs (AMD EPYC), summing to 1.8 min.", "r²SCAN+U single point with band energies (10 atoms, 432 k-points, bands at 1 k-point, spin-polarised): 27 s on 4 vCPUs (AMD EPYC).", "BoltzTraP2, band interpolation and Boltzmann transport (10 atoms, 7 bands, 533 irreducible k-points): 10 s on 4 vCPUs (AMD EPYC).", "Together these used 31 vCPU-minutes."]}}